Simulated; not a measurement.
{"material": "amorphous Hf₃₄Si₃₄Ta₃₂ oxide", "family": "amorphous high-κ oxides", "design": {"base": "Hf", "second": "Ta", "second_percent": 32, "third": "Si", "third_percent": 34, "fourth": null, "fourth_percent": 0, "nitrogen": 0}, "nominal_atomic_percent": {"Hf": 10.76, "O": 68.35, "Si": 10.76, "Ta": 10.13}, "method": "One cell of this glass, which learned potentials quenched from the melt and DFT then relaxed. One cell's values scatter about the glass's. Springs kept the hot anions from pairing. So fast a quench leaves more disorder than a real glass has, and the composition may really crystallise or unmix. VASP then calculated the cells in r²SCAN+rVV10 at one k-point, without spin. A cell counts as relaxed if no force is over 0.15 eV/Å. A learned potential proposes how the ions follow a strain or a field, and directions in which it slides are pinned. That can leave one cell's modulus a fifth too high. The moduli are Voigt's averages, an upper bound. Neighbours are counted within 1.32 times the cation's usual distance to its three nearest anions, and their means are over the cations. The mean bond length averages each kind of bond's median. The formation energy is from the elements' crystals and molecules, whose runs had their own cutoff and k-meshes, with no correction. The electrons' responses are plain r²SCAN's. The spectrum is of independent electrons on a finer mesh, with the empty bands raised by HSE06's shift. Tauc's line is fitted where α is 30,000 to 200,000 per cm, and no gap is given where it ends well below the cells' lowest transitions. The index is at 633 nm, from ε∞ in a finite field, with that spectrum's dispersion.", "check_against_measurements": {"summary": "Against measurements on dense films and bulk glasses of oxides and oxynitrides, this method's mean error, and its root-mean-square error in a change, were: density 1% low and 5% (45 cases); Young's modulus 18% low and 21% (29 cases); index 1% high and 3% (34 cases); dielectric constant κ 3% low and 37% (76 cases); Tauc gap 13% low and 23% (31 cases, and 1 with no value). Over amorphous materials of all sorts, they were 1% high and 2% for 50 bond lengths, and 1% high and 13% for 53 coordination numbers. No formation energy or thermal conductivity was compared.", "properties": {"density": {"bar": "met", "least_change_taken_as_resolved": "12%"}, "Young's modulus": {"bar": "missed, with an error in a change of 21% (23% among films), against a bar of 11% and 64% for predicting no change", "least_change_taken_as_resolved": "26%"}, "refractive index": {"bar": "missed, with an error in a change of 4.1% among films, against a bar of 3.5% and 19% for predicting no change", "least_change_taken_as_resolved": "7%"}, "dielectric constant κ": {"bar": "missed, with an error in a change of 37% (45% among films), against a bar of 15% and 90% for predicting no change", "least_change_taken_as_resolved": "57%"}, "Tauc gap": {"bar": "missed, with an error in a change of 23%, against a bar of 9% and 39% for predicting no change", "least_change_taken_as_resolved": "26%"}, "mean bond length": {"bar": "missed, with an error in a change of 2.7% among films, against a bar of 2% and 22% for predicting no change", "least_change_taken_as_resolved": "4%"}, "mean coordination number": {"bar": "missed, with an error in a change of 13% (15% among films), against a bar of 10% and 69% for predicting no change", "least_change_taken_as_resolved": "17%"}}}, "atoms_in_the_cell": {"Hf": 11, "O": 69, "Si": 11, "Ta": 10}, "density_g_per_cm3": 5.963, "youngs_modulus_gpa": 71.295, "mean_coordination": 5.031, "mean_bond_length_angstrom": 1.9, "formation_energy_ev_per_atom": -3.194, "static_dielectric_constant": 10.081, "refractive_index": 1.833, "tauc_gap_ev": 5.262, "bulk_modulus_gpa": 57.444, "shear_modulus_gpa": 27.566, "electronic_dielectric_constant": 3.268, "hse06_gap_between_levels_at_gamma_ev": 5.249, "failures": [], "structure_from_the_learned_potential": {"cubic_cell_side_angstrom": 11.329, "positions_angstrom": {"Hf": [[3.523, 9.138, 4.402], [0.863, 10.249, 7.048], [7.457, 7.518, 8.936], [6.219, 4.634, 6.87], [8.487, 1.512, 1.622], [2.159, 2.657, 2.452], [1.988, 0.928, 4.983], [8.821, 9.076, 6.568], [4.203, 9.382, 8.788], [9.253, 5.955, 6.496], [3.754, 6.825, 10.42]], "O": [[9.236, 2.14, 5.815], [9.266, 7.481, 7.885], [8.197, 11.283, 10.91], [10.96, 5.115, 5.636], [4.558, 10.904, 3.839], [10.363, 5.298, 0.596], [2.325, 10.278, 8.418], [3.738, 2.231, 9.601], [0.731, 8.241, 6.575], [2.778, 9.084, 2.597], [9.618, 3.836, 7.791], [5.495, 10.686, 9.696], [6.977, 6.738, 2.125], [9.646, 0.124, 2.42], [3.607, 1.891, 5.647], [6.903, 1.088, 4.601], [11.258, 5.739, 8.425], [6.762, 0.326, 2.08], [3.388, 4.495, 4.993], [6.231, 4.422, 1.133], [7.066, 10.17, 5.754], [0.895, 9.343, 0.753], [5.567, 8.702, 4.491], [9.506, 8.421, 1.782], [4.547, 0.8, 0.377], [8.313, 4.191, 10.77], [4.733, 6.57, 0.778], [7.467, 5.691, 8.002], [5.775, 3.421, 5.045], [7.966, 4.682, 5.483], [4.586, 9.36, 6.769], [7.974, 7.576, 10.895], [4.911, 5.564, 3.217], [3.154, 8.936, 10.561], [7.699, 9.47, 3.059], [4.594, 3.884, 7.683], [2.209, 10.249, 5.428], [0.81, 7.28, 2.357], [1.379, 4.523, 2.151], [1.826, 6.415, 11.126], [0.671, 8.441, 9.287], [5.33, 6.067, 5.819], [9.093, 1.315, 8.474], [2.045, 5.8, 6.733], [3.623, 4.948, 9.856], [7.252, 2.778, 7.143], [10.943, 10.771, 10.101], [2.525, 2.529, 0.549], [5.414, 7.771, 9.393], [0.265, 9.546, 3.308], [2.21, 0.259, 10.667], [9.624, 10.146, 5.024], [5.907, 3.743, 9.884], [7.003, 2.051, 0.226], [3.244, 7.172, 4.593], [6.905, 8.052, 6.961], [8.249, 2.854, 3.075], [8.055, 9.591, 8.734], [0.661, 0.747, 6.384], [9.122, 7.493, 5.343], [10.927, 3.635, 10.016], [9.914, 2.618, 0.809], [3.022, 7.494, 8.484], [6.335, 9.498, 0.714], [1.63, 0.885, 3.044], [1.359, 2.987, 4.538], [10.214, 10.228, 7.628], [0.867, 3.429, 7.563], [3.98, 2.725, 3.162]], "Si": [[4.225, 3.043, 4.721], [3.249, 1.455, 10.946], [6.829, 3.626, 11.176], [9.851, 3.916, 11.213], [1.249, 8.862, 2.245], [11.07, 4.135, 8.505], [5.667, 5.789, 1.819], [4.234, 5.928, 4.663], [4.389, 3.677, 9.254], [8.814, 2.456, 7.37], [5.976, 8.966, 6.047]], "Ta": [[9.282, 10.936, 9.294], [9.718, 9.808, 3.227], [0.742, 5.887, 1.156], [1.42, 9.879, 10.365], [1.252, 7.137, 7.944], [7.71, 2.801, 4.85], [6.389, 10.79, 3.818], [1.254, 4.32, 5.917], [6.2, 11.262, 0.021], [7.696, 8.233, 1.29]]}}, "structure_relaxed_by_dft": {"cubic_cell_side_angstrom": 11.303, "positions_angstrom": {"Hf": [[3.514, 9.122, 4.414], [0.86, 10.223, 7.061], [7.445, 7.493, 8.931], [6.209, 4.628, 6.849], [8.48, 1.466, 1.571], [2.142, 2.643, 2.44], [1.96, 0.923, 4.978], [8.796, 9.058, 6.559], [4.2, 9.368, 8.747], [9.233, 5.95, 6.449], [3.742, 6.819, 10.4]], "O": [[9.209, 2.117, 5.804], [9.26, 7.459, 7.847], [8.194, 11.255, 10.935], [10.96, 5.127, 5.611], [4.523, 10.882, 3.844], [10.341, 5.284, 0.597], [2.35, 10.288, 8.403], [3.739, 2.226, 9.564], [0.711, 8.221, 6.532], [2.784, 9.055, 2.601], [9.603, 3.843, 7.747], [5.489, 10.673, 9.657], [6.981, 6.699, 2.154], [9.623, 0.105, 2.417], [3.591, 1.877, 5.646], [6.855, 1.08, 4.619], [11.249, 5.733, 8.427], [6.736, 0.328, 2.077], [3.374, 4.48, 4.983], [6.23, 4.388, 1.141], [7.046, 10.131, 5.731], [0.899, 9.289, 0.756], [5.56, 8.665, 4.45], [9.496, 8.398, 1.784], [4.53, 0.802, 0.385], [8.292, 4.173, 10.723], [4.765, 6.545, 0.751], [7.459, 5.682, 7.977], [5.763, 3.42, 5.031], [7.953, 4.667, 5.459], [4.56, 9.312, 6.715], [7.956, 7.524, 10.883], [4.878, 5.543, 3.198], [3.164, 8.924, 10.527], [7.677, 9.444, 3.059], [4.565, 3.891, 7.642], [2.195, 10.227, 5.445], [0.797, 7.261, 2.415], [1.4, 4.526, 2.17], [1.829, 6.444, 11.137], [0.673, 8.482, 9.213], [5.328, 6.07, 5.794], [9.064, 1.329, 8.482], [2.07, 5.797, 6.728], [3.572, 4.949, 9.812], [7.228, 2.782, 7.136], [10.92, 10.767, 10.106], [2.518, 2.552, 0.534], [5.406, 7.756, 9.366], [0.275, 9.549, 3.318], [2.203, 0.272, 10.646], [9.614, 10.145, 5.046], [5.875, 3.781, 9.852], [6.975, 2.03, 0.188], [3.22, 7.157, 4.59], [6.893, 8.034, 6.957], [8.222, 2.795, 3.048], [8.033, 9.554, 8.745], [0.637, 0.738, 6.394], [9.089, 7.497, 5.294], [10.9, 3.611, 9.979], [9.894, 2.605, 0.802], [3.019, 7.491, 8.461], [6.316, 9.462, 0.716], [1.625, 0.862, 3.034], [1.353, 2.967, 4.521], [10.175, 10.214, 7.633], [0.884, 3.43, 7.53], [3.966, 2.704, 3.151]], "Si": [[4.216, 3.021, 4.711], [3.245, 1.47, 10.916], [6.807, 3.614, 11.136], [9.83, 3.909, 11.182], [1.248, 8.834, 2.262], [11.053, 4.126, 8.475], [5.67, 5.761, 1.818], [4.218, 5.916, 4.647], [4.36, 3.685, 9.215], [8.789, 2.453, 7.357], [5.963, 8.912, 6.012]], "Ta": [[9.267, 10.912, 9.285], [9.694, 9.77, 3.248], [0.735, 5.887, 1.183], [1.427, 9.866, 10.356], [1.25, 7.126, 7.908], [7.692, 2.786, 4.82], [6.361, 10.768, 3.81], [1.284, 4.321, 5.888], [6.18, 11.231, 0.022], [7.682, 8.199, 1.304]]}}, "run_times": ["melt and quench on the learned potential PET-MAD-S 1.6 (with VASP's single points, to correct its pressure), 6 runs (98 to 101 atoms): 6,424 to 7,470 s each on 4 vCPUs (AMD EPYC).", "r²SCAN+rVV10 relaxation in VASP, 6 runs (98 to 101 atoms): 354 to 1,588 s each on 16 vCPUs (AMD EPYC, Intel Xeon).", "r²SCAN response to a field in VASP, 4 runs (101 atoms): 2,383 to 4,341 s each on 16 vCPUs (AMD EPYC).", "r²SCAN+rVV10 force constants in VASP, 4 runs (101 atoms): 590 to 1,365 s each on 16 vCPUs (AMD EPYC, Intel Xeon).", "r²SCAN+rVV10 elastic constants in VASP, 6 runs (98 to 101 atoms): 828 to 1,387 s each on 16 vCPUs (AMD EPYC, Intel Xeon).", "HSE06 levels in VASP, 4 runs (101 atoms): 195 to 306 s each on 16 vCPUs (AMD EPYC, Intel Xeon).", "r²SCAN optical spectrum in VASP, 4 runs (101 atoms): 444 to 846 s each on 16 vCPUs (AMD EPYC, Intel Xeon).", "r²SCAN response to a field in VASP (again, by damped steps, as the Born charges had missed their sum rule) (101 atoms): 1,641 s on 16 vCPUs (Intel Xeon)."]}